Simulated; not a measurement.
{"formula": "Hf2MnCo5B2", "space_group": "P4/mbm", "property": "electric field gradients and quadrupole couplings", "method": {"name": "r²SCAN", "program": "dft", "known_error": "In our tests on 74 crystals, none a known magnet or with a U, 83 quadrupole couplings lay typically 10% from the measured ones, but small ones can be far off, and in four salts with nearly degenerate d orbitals Fe's Mössbauer splittings were mostly 1.6 to 3 times too large."}, "notes": ["The gradients are for atoms at rest. Vzz is the tensor's principal value of largest size. A coupling is the size of eQVzz/h, for the isotope's tabulated quadrupole moment Q (Stone, IAEA, INDC(NDS)-0833, 2021). A site's number counts its element's sites in the structure's order.", "Spin–orbit coupling is left out, which can move the gradients at and beside Hf. In our tests it moved some heavy elements' by next to nothing, and Bi's in Bi₂Se₃ by over half.", "The gradients are those of the magnetic state, whose order, uneven filling of the orbitals or slight distortion can give a site a gradient or an asymmetry that the structure's symmetry forbids. Where it makes a site's atoms differ, the largest is given. An NQR line leaves out the hyperfine field of that order, which would split it.", "The remaining notes are on the crystal's structure and ground state.", "r²SCAN can give a metal moments that are too large, or that the real one lacks, and can choose the wrong order."], "caution": "Some of these results are doubtful; see the notes after them.", "values": {"sites": {"Hf": {"Vzz_1e21_V_per_m2": -9.72, "asymmetry": 0.39, "isotope": "177Hf", "quadrupole_coupling_size_MHz": 792, "highest_NQR_line_MHz": 167}, "Mn": {"Vzz_1e21_V_per_m2": -1.43, "asymmetry": 0.0, "isotope": "55Mn", "quadrupole_coupling_size_MHz": 11.4, "highest_NQR_line_MHz": 3.42}, "Co1": {"Vzz_1e21_V_per_m2": 3.69, "asymmetry": 0.33, "isotope": "59Co", "quadrupole_coupling_size_MHz": 37.4, "highest_NQR_line_MHz": 7.93}, "Co2": {"Vzz_1e21_V_per_m2": 3.56, "asymmetry": 0.27, "isotope": "59Co", "quadrupole_coupling_size_MHz": 36.2, "highest_NQR_line_MHz": 7.69}, "B": {"Vzz_1e21_V_per_m2": -0.24, "asymmetry": 0.51, "Vzz_axis": "along c", "isotope": "11B", "quadrupole_coupling_size_MHz": 0.24, "highest_NQR_line_MHz": 0.125}}}, "structure": {"cell": {"a": 8.672, "c": 3.018}, "sites": [["Hf", "4g", 0.1772, 0.6772, 0], ["Mn", "2a", 0, 0, 0], ["Co", "2c", 0, 0.5, 0.5], ["Co", "8j", 0.0674, 0.2223, 0.5], ["B", "4g", 0.3815, 0.8815, 0]], "relaxed_in": "r²SCAN", "starting_structure": "a calculated one from the Open Quantum Materials Database"}, "ground_state": {"method": "r²SCAN", "program": "dft", "energy_above_hull_meV_per_atom": 0, "magnetic_order": "ferromagnetic", "kind_of_order_is_decided_in_this_method": false}, "notes_on_the_results": {"notes": ["By Löwdin's projections, B's p orbital along the axis of Vzz holds 0.95 electrons, and the two across it 0.96 each on average. These counts move charge from anions to cations, so they compare only between sites with like neighbours, and to about 0.03 electron. In our tests an imbalance of under 0.2 electron followed the gradient poorly.", "At Hf, Mn, Co1 and Co2, a coarser mesh of k-points may change the gradient by up to a quarter, or by 0.04 × 10²¹ V/m² where it is small.", "The remaining notes are on the crystal's structure and ground state.", "The magnetic order is undecided, since the lowest states are too close to rank with confidence."]}, "run_times": {"this_property": ["r²SCAN single point with electric field gradients, 2 runs (20 atoms, spin-polarised): 1.7 min (352 k-points) and 4.1 min (832 k-points) on 16 vCPUs (Intel Xeon).", "r²SCAN single point (20 atoms, 352 k-points, spin-polarised): 65 s on 16 vCPUs (AMD EPYC).", "Together these used 1.8 vCPU-hours."]}}